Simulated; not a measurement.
{"formula": "Na2NiGaO4", "space_group": "P2/m", "property": "magnetic ground state among collinear orders", "method": {"name": "r²SCAN+U (U = 2.4 eV on Ni)", "program": "dft", "known_error": "On oxides and halides with a U in our tests, it told rightly whether a magnet has a net moment or is an antiferromagnet in 158 of 184, missed measured ordered moments by 0.3 μB on average, and gave an order to 10 of 11 that really have none. Its competing phases and elements may have used any of our builds. Put on one zero, their energies agreed within 0.13 meV per atom in nine of ten, but about one magnetic run in fifty ended in another state."}, "notes": ["The moments are spins alone, and a site's is that within a sphere whose radius is about 0.4 of its atom's shortest bond.", "A label such as O1 counts that element's sites, in the structure's order.", "In our tests on oxides, the gap in r²SCAN with a U missed measured ones by 0.5 eV on average, and was about as often too wide as too narrow."], "caution": "Some of these results are doubtful; see the notes after them.", "values": {"magnetic_order": "ferromagnetic", "kind_of_order_is_decided_in_this_method": false, "net_moment_μB_per_formula_unit": 1.0, "magnetisation_T": 0.14, "site_moments_μB": {"Ni": 1.02, "O1": -0.1, "O2": 0.07}, "list_of_orders": [{"order": "parallel spins", "energy_meV_per_magnetic_atom": 0}, {"order": "spins opposed in none of the Ni–Ni pairs at 2.89 Å, none at 5.27 Å and all at 5.61 Å", "energy_meV_per_magnetic_atom": 0.7}, {"order": "spins opposed in none of the Ni–Ni pairs at 2.89 Å, half at 5.27 Å and none at 5.61 Å", "energy_meV_per_magnetic_atom": 4.6}, {"order": "spins opposed in all of the Ni–Ni pairs at 2.89 Å, all at 5.27 Å and all at 5.61 Å", "energy_meV_per_magnetic_atom": 5.9}]}, "structure": {"cell": {"a": 5.266, "b": 2.893, "c": 5.61, "beta": 109.85}, "sites": [["Na", "1a", 0, 0, 0], ["Na", "1e", 0.5, 0.5, 0], ["Ni", "1f", 0, 0.5, 0.5], ["Ga", "1g", 0.5, 0, 0.5], ["O", "2m", 0.2198, 0, 0.6885], ["O", "2n", 0.2801, 0.5, 0.2928]], "relaxed_in": "r²SCAN+U (U = 2.4 eV on Ni)", "starting_structure": "a calculated one from the Alexandria database"}, "ground_state": {"method": "r²SCAN+U", "program": "dft", "energy_above_hull_meV_per_atom": 21}, "notes_on_the_results": {"notes": ["By their coarse meshes of k-points, the list's energies can be several meV off.", "The magnetic order is undecided, since the lowest states are too close to rank with confidence. One of them has opposed spins and no net moment, and the values are for another.", "This is the lowest state found from 11 collinear starts. The list's distances and energies, per Ni, are from rougher runs with fewer k-points, on the structure relaxed from parallel spins. With the full k-points, and relaxed only where that promised a gain, the best other state lies 0.7 meV per Ni higher. The gap depends on the order: in r²SCAN+U and on the same k-points, another state, with opposed spins and no net moment, has a gap that is 0.09 eV wider. The list leaves out further states, from +6.5 up.", "The electrons with a U may settle in several states, and this is the lowest that a search found in this cell."]}}